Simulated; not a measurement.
{"material": "amorphous Si₆₂Ca₃₈ oxynitride with 18% N", "nominal_atomic_percent": {"Ca": 15.28, "N": 10.76, "O": 49.02, "Si": 24.94}, "how_its_cells_were_made": "The learned potential PET-MAD-S 1.6 cooled 6 melts of about 99 atoms (starting temperature 3600 to 4100 K) at 80 to 90 K/ps, with its pressure corrected to DFT's, to 45% of their starting temperature, and then to 300 K in a few ps. VASP, in r²SCAN+rVV10 without spin, then relaxed each glass's atoms and volume at 0 K. Springs kept the hot anions from pairing. So fast a quench leaves more disorder than a real glass has, and the composition may really crystallise or unmix.", "cell": "Number 5 of 6. One cell's values scatter about the glass's.", "atoms_in_the_cell": {"Ca": 15, "N": 10, "O": 48, "Si": 24}, "structure": {"method": "A learned potential's quench, last relaxed in r²SCAN+rVV10 by our DFT code.", "cubic_cell_side_angstrom": 10.811, "positions_angstrom": {"Ca": [[7.29, 9.38, 6.45], [0.25, 8.58, 7.47], [1.25, 0.53, 10.03], [6.64, 5.86, 5.17], [9.26, 0.42, 8.13], [3.75, 4.33, 8.18], [3.02, 4.96, 4.98], [1.98, 0.93, 6.24], [1.93, 3.66, 0.81], [9.21, 6.18, 0.76], [10.67, 5.64, 6.18], [10.58, 2.28, 2.9], [3.39, 6.55, 0.27], [8.31, 8.76, 3.07], [6.82, 9.85, 10.01]], "N": [[6.8, 7.1, 7.2], [3.56, 2.59, 5.16], [4.49, 0.15, 9.2], [4.6, 10.72, 1.15], [8.77, 0.2, 10.51], [10.25, 10.54, 3.45], [5.19, 5.83, 9.2], [3.65, 8.55, 5.0], [3.0, 8.95, 10.56], [2.69, 9.23, 7.68]], "O": [[2.88, 1.77, 10.72], [8.76, 4.96, 4.98], [8.9, 8.47, 0.6], [8.65, 2.58, 6.79], [6.28, 3.55, 2.37], [10.76, 2.1, 0.49], [7.42, 4.35, 8.32], [8.22, 8.93, 8.48], [3.99, 6.84, 7.08], [4.82, 6.27, 3.96], [8.34, 2.44, 3.93], [8.49, 0.42, 5.51], [9.55, 4.36, 2.31], [1.58, 7.18, 6.21], [0.04, 5.93, 3.84], [9.18, 8.8, 5.27], [7.87, 6.49, 9.65], [0.18, 10.11, 0.93], [3.87, 2.04, 2.54], [0.85, 1.93, 8.15], [1.96, 3.69, 3.16], [4.18, 4.52, 0.85], [6.9, 0.43, 8.02], [9.61, 6.86, 7.66], [6.36, 2.13, 5.45], [6.29, 9.09, 4.47], [10.64, 9.62, 9.35], [4.78, 2.14, 7.48], [8.35, 2.23, 1.36], [0.03, 10.58, 6.31], [8.84, 2.51, 9.46], [6.48, 1.01, 2.75], [2.2, 9.91, 2.32], [8.36, 6.58, 2.91], [6.81, 4.52, 0.11], [2.41, 6.72, 3.45], [1.66, 4.16, 6.81], [0.29, 8.14, 2.63], [4.38, 0.01, 3.92], [5.13, 4.42, 6.23], [5.11, 8.49, 8.82], [5.47, 2.26, 0.09], [4.1, 8.17, 2.13], [10.2, 4.19, 8.08], [1.55, 1.33, 4.04], [1.14, 6.03, 1.24], [5.04, 10.47, 6.44], [1.79, 4.2, 9.39]], "Si": [[0.95, 3.56, 8.16], [3.67, 9.36, 9.06], [3.85, 7.48, 3.64], [8.19, 7.33, 8.2], [4.97, 2.85, 5.95], [5.33, 7.04, 8.02], [4.87, 0.77, 2.61], [0.98, 6.66, 2.72], [2.93, 8.01, 6.51], [6.74, 5.28, 9.5], [8.75, 3.47, 8.17], [0.56, 9.75, 2.46], [7.95, 1.95, 5.45], [9.28, 5.38, 3.52], [4.89, 9.71, 4.96], [5.56, 3.74, 0.88], [5.34, 0.63, 7.78], [3.41, 9.46, 1.3], [7.36, 2.36, 2.6], [2.73, 2.37, 3.72], [4.32, 1.09, 10.67], [9.22, 1.75, 0.09], [9.76, 9.67, 10.73], [9.86, 10.26, 5.05]]}}, "density": {"method": "The volume that VASP's r²SCAN+rVV10 gave after the learned potential's quench.", "known_error": "It was 4% from the measured density (root mean square) in 45 oxide glasses and dense films.", "g_per_cm3": 2.87}, "thermal_conductivity": {"method": "Calculated by the harmonic theory of Allen and Feldman, in r²SCAN+rVV10 without spin, by our plane-wave PAW DFT code. That relaxed the cell's atoms again at its volume, to 0.003 eV/Å, and found its force constants by perturbation theory, at 500 eV and Γ. They were interpolated to 4×4×4 wavevectors, with the long-ranged forces of the Born charges. A mode's diffusivity sums its couplings to the others by the heat flux, and we gave that sum's delta function a Gaussian's standard deviation of 1.4 meV, which is four spacings of the lower half of the modes. The modes have Bose–Einstein statistics, and the structure is frozen at every temperature. Anharmonicity, the long free paths of sound waves, any electrons' heat and a film's interfaces are left out.", "known_error": "It usually reads low, and it failed its check on films. For about 55 bulk oxide glasses at room temperature, it gave a median 0.8 of the measured value, and 0.65 to 1.1 for eight in ten. About a quarter of those were measured as diffusivities, which we multiplied by our own heat capacities. For 19 oxide and nitride films the median was 0.8 too, but that range was 0.5 to 1.6, and it predicted the changes between one laboratory's films no better than assuming none. In–Zn and In–Ga–Zn oxides read 0.45 to 0.75, and no oxide of Hf or Zr could be checked. Other temperatures are nearly unchecked, and the cold values can be much lower still, as Si₃N₄'s was at 100 K.", "at_300_k_w_per_m_k": 0.899, "along_x_y_and_z_at_300_k_w_per_m_k": [0.862, 0.831, 1.0], "by_temperature_w_per_m_k": {"100 K": 0.457, "150 K": 0.637, "200 K": 0.756, "250 K": 0.839, "300 K": 0.899, "400 K": 0.978, "500 K": 1.03, "600 K": 1.06}}, "dielectric_response": {"method": "Perturbation theory in r²SCAN+rVV10 by our DFT code, on a shifted 2×2×2 mesh, with the ions' part from the harmonic modes at Γ. One soft mode can dominate that part in a cell.", "known_error": "These weren't themselves checked against measurements. In 356 oxide cells both constants were a median 2% above those of a method in VASP, whose static constant erred by about 25% against measured oxides. That one was 1.6 to 1.8 times too high for five of nine films with much La or Zr, and only 0.4 to 0.6 of the four highest measured constants, those of Nb₂O₅, SrTa₂O₆, LaLuO₃ and a bismuth borate.", "electronic_dielectric_constant": 2.89, "static_dielectric_constant": 9.03, "mean_born_charges_e": {"Ca": 2.36, "N": -2.17, "O": -1.85, "Si": 3.14}}, "run_times": ["r²SCAN+rVV10 relaxation, perturbation theory with a field and Allen–Feldman sums in our DFT code (97 atoms): 396 s on 16 vCPUs (AMD EPYC)."]}